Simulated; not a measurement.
{"material": "amorphous Ti₀.₆Ba₀.₄O₁.₆ on GaN", "family": "amorphous insulators on GaN and silicon carbide", "design": {"channel": "GaN", "host": "Ti", "guest": "Ba", "share": 0.4, "nitrogen": 0}, "what": "one periodic stack of amorphous Ti₀.₆Ba₀.₄O₁.₆ and GaN(0001), with two interfaces", "formula": "Ba16Ga120Ti24H18N120O73", "method": "Quenched from the melt with the learned potential PET-MAD, and partly relaxed in r²SCAN with the channel's inner planes held. The barriers use this stack's line-up, HSE06 edges for the channel, and dielectric-dependent PBE0 edges for the vibrating glass. The channel is two mirrored halves, whose backs are capped with hydrogen and face each other across a gap.", "check_against_measurements": {"summary": "Barriers for holes were compared with 18 photoemission values from three groups, mostly of simple oxides on GaN. A change of insulator within one group's values was 0.63 eV off, against 1.03 eV for predicting no change, but among the metal oxides alone it was hardly better than predicting no change. Barriers for electrons failed the same check (1.6 eV off, no better than no change), and oxynitrides, the interface's own dipole and the other properties are unchecked.", "properties": {"barrier for holes": {"bar": "missed, with an error in a change of 0.63 eV, where 0.5 was allowed and predicting no change gives 1.03", "least_change_taken_as_resolved": "0.65 eV"}}, "failed": {"barrier for electrons": "an error in a change of 1.63 eV, against a bar of 0.50 and 1.60 for predicting no change"}}, "known_limit": "Against 12 measured cases on GaN and SiC, ten of this method's conduction edges were within about 0.8 eV, as often high as low. MgO's was about 3 eV too low, and that of an oxide of Al and Ti 1.5 eV too high. So a change in the barrier for electrons between insulators was no better than predicting none.", "caveats": ["By our own rule, a cell is partly crystallised if its cations' strongest Bragg peak is over half a perfect crystal's. Glassy ones have 0.15 to 0.4 of it, and some lie between.", "The hybrid's gaps of these glasses can miss those of real films by about 2 eV either way. Silica's is 9.9 eV against a measured 8.9 (Afanas'ev and Stesmans, 2000), and MgO's barriers on GaN are 2.3 eV for holes and 0.1 for electrons, against a measured 1.2 and 2.8 (Supardan and colleagues, 2019)."], "against_photoemission": "This very pair wasn't compared. In the check's TiO₂ on GaN, the insulator's conduction edge over the channel's valence edge is 0.53 eV above one group's measured value, and the barrier for holes is 0.34 eV above one group's measured value. This design may miss by another amount.", "quench_ps": 13.8, "partly_crystallised": false, "strongest_bragg_peak_of_the_cations": 0.228, "barriers_ev": {"electrons": 1.55, "holes": 1.005}, "r2scan_gap_at_one_k_point_ev": 2.167, "largest_force_left_ev_angstrom": 0.105, "structure_from_learned_potential": {"lattice_angstrom": [[9.567, 5.524, 0.0], [-9.567, 5.524, 0.0], [0.0, 0.0, 49.181]], "sites_fractional": [["Ga", 0.9971, 0.4998, 0.5696], ["Ga", 0.1675, 0.837, 0.5726], ["Ga", 0.0008, 0.0016, 0.5712], ["Ga", 0.1678, 0.339, 0.5716], ["Ga", 0.3318, 0.6723, 0.5716], ["Ga", 0.3356, 0.1733, 0.57], ["Ga", 0.5036, 0.5059, 0.57], ["Ga", 0.6709, 0.8413, 0.5701], ["Ga", 0.4993, 0.0004, 0.5633], ["Ga", 0.6673, 0.3343, 0.569], ["Ga", 0.8381, 0.6694, 0.5702], ["Ga", 0.8363, 0.1697, 0.5701], ["N", 0.1644, 0.6692, 0.5581], ["N", 0.3338, 0.0045, 0.5574], ["N", 0.167, 0.1707, 0.5584], ["N", 0.3354, 0.5063, 0.5586], ["N", 0.5005, 0.834, 0.5566], ["N", 0.5019, 0.3381, 0.5565], ["N", 0.6713, 0.6733, 0.5581], ["N", 0.8376, 0.0054, 0.5568], ["N", 0.6686, 0.1669, 0.557], ["N", 0.8313, 0.4997, 0.5564], ["N", 0.0045, 0.8383, 0.5577], ["N", 0.0006, 0.3351, 0.5569], ["Ga", 0.1663, 0.6672, 0.5182], ["Ga", 0.3312, 0.0002, 0.517], ["Ga", 0.166, 0.1672, 0.5182], ["Ga", 0.3333, 0.5006, 0.5182], ["Ga", 0.5, 0.8314, 0.5168], ["Ga", 0.5001, 0.3341, 0.5173], ["Ga", 0.6677, 0.6674, 0.5179], ["Ga", 0.8344, 0.0008, 0.5175], ["Ga", 0.6688, 0.1682, 0.5167], ["Ga", 0.8335, 0.5003, 0.5172], ["Ga", 0.0009, 0.8342, 0.518], ["Ga", 0.0005, 0.3336, 0.5176], ["N", 0.0, 0.5, 0.5047], ["N", 0.1667, 0.8333, 0.5047], ["N", 0.0, 0.0, 0.5047], ["N", 0.1667, 0.3333, 0.5047], ["N", 0.3333, 0.6667, 0.5047], ["N", 0.3333, 0.1667, 0.5047], ["N", 0.5, 0.5, 0.5047], ["N", 0.6667, 0.8333, 0.5047], ["N", 0.5, 0.0, 0.5047], ["N", 0.6667, 0.3333, 0.5047], ["N", 0.8333, 0.6667, 0.5047], ["N", 0.8333, 0.1667, 0.5047], ["Ga", 0.0, 0.5, 0.4649], ["Ga", 0.1667, 0.8333, 0.4649], ["Ga", 0.0, 0.0, 0.4649], ["Ga", 0.1667, 0.3333, 0.4649], ["Ga", 0.3333, 0.6667, 0.4649], ["Ga", 0.3333, 0.1667, 0.4649], ["Ga", 0.5, 0.5, 0.4649], ["Ga", 0.6667, 0.8333, 0.4649], ["Ga", 0.5, 0.0, 0.4649], ["Ga", 0.6667, 0.3333, 0.4649], ["Ga", 0.8333, 0.6667, 0.4649], ["Ga", 0.8333, 0.1667, 0.4649], ["N", 0.1667, 0.6667, 0.4519], ["N", 0.3333, 1.0, 0.4519], ["N", 0.1667, 0.1667, 0.4519], ["N", 0.3333, 0.5, 0.4519], ["N", 0.5, 0.8333, 0.4519], ["N", 0.5, 0.3333, 0.4519], ["N", 0.6667, 0.6667, 0.4519], ["N", 0.8333, 1.0, 0.4519], ["N", 0.6667, 0.1667, 0.4519], ["N", 0.8333, 0.5, 0.4519], ["N", 0.0, 0.8333, 0.4519], ["N", 1.0, 0.3333, 0.4519], ["Ga", 0.1667, 0.6667, 0.4121], ["Ga", 0.3333, 1.0, 0.4121], ["Ga", 0.1667, 0.1667, 0.4121], ["Ga", 0.3333, 0.5, 0.4121], ["Ga", 0.5, 0.8333, 0.4121], ["Ga", 0.5, 0.3333, 0.4121], ["Ga", 0.6667, 0.6667, 0.4121], ["Ga", 0.8333, 1.0, 0.4121], ["Ga", 0.6667, 0.1667, 0.4121], ["Ga", 0.8333, 0.5, 0.4121], ["Ga", 0.0, 0.8333, 0.4121], ["Ga", 1.0, 0.3333, 0.4121], ["N", 0.0, 0.5, 0.3991], ["N", 0.1667, 0.8333, 0.3991], ["N", 0.0, 0.0, 0.3991], ["N", 0.1667, 0.3333, 0.3991], ["N", 0.3333, 0.6667, 0.3991], ["N", 0.3333, 0.1667, 0.3991], ["N", 0.5, 0.5, 0.3991], ["N", 0.6667, 0.8333, 0.3991], ["N", 0.5, 0.0, 0.3991], ["N", 0.6667, 0.3333, 0.3991], ["N", 0.8333, 0.6667, 0.3991], ["N", 0.8333, 0.1667, 0.3991], ["Ga", 0.0, 0.5, 0.3593], ["Ga", 0.1667, 0.8333, 0.3593], ["Ga", 0.0, 0.0, 0.3593], ["Ga", 0.1667, 0.3333, 0.3593], ["Ga", 0.3333, 0.6667, 0.3593], ["Ga", 0.3333, 0.1667, 0.3593], ["Ga", 0.5, 0.5, 0.3593], ["Ga", 0.6667, 0.8333, 0.3593], ["Ga", 0.5, 0.0, 0.3593], ["Ga", 0.6667, 0.3333, 0.3593], ["Ga", 0.8333, 0.6667, 0.3593], ["Ga", 0.8333, 0.1667, 0.3593], ["N", 0.1667, 0.6667, 0.3462], ["N", 0.3333, 1.0, 0.3462], ["N", 0.1667, 0.1667, 0.3462], ["N", 0.3333, 0.5, 0.3462], ["N", 0.5, 0.8333, 0.3462], ["N", 0.5, 0.3333, 0.3462], ["N", 0.6667, 0.6667, 0.3462], ["N", 0.8333, 1.0, 0.3462], ["N", 0.6667, 0.1667, 0.3462], ["N", 0.8333, 0.5, 0.3462], ["N", 0.0, 0.8333, 0.3462], ["N", 1.0, 0.3333, 0.3462], ["H", 0.3333, 1.0, 0.3255], ["H", 0.1667, 0.1667, 0.3255], ["H", 0.3333, 0.5, 0.3255], ["H", 0.5, 0.8333, 0.3255], ["H", 0.6667, 0.6667, 0.3255], ["H", 0.6667, 0.1667, 0.3255], ["H", 0.8333, 0.5, 0.3255], ["H", 0.0, 0.8333, 0.3255], ["H", 1.0, 0.3333, 0.3255], ["Ga", 0.0032, 0.5042, 0.0007], ["Ga", 0.1613, 0.8312, 0.0027], ["Ga", 0.9999, 0.0029, 0.0016], ["Ga", 0.1677, 0.3351, 0.0003], ["Ga", 0.3352, 0.6707, 0.9989], ["Ga", 0.333, 0.1627, 0.9978], ["Ga", 0.5019, 0.5038, 0.9986], ["Ga", 0.666, 0.8356, 0.0009], ["Ga", 0.4955, 0.9973, 0.0022], ["Ga", 0.666, 0.3351, 0.9988], ["Ga", 0.8316, 0.6681, 0.9991], ["Ga", 0.8348, 0.1711, 0.0004], ["N", 0.1696, 0.6683, 0.0134], ["N", 0.3294, 0.9997, 0.0142], ["N", 0.1701, 0.1683, 0.0125], ["N", 0.3361, 0.5036, 0.0126], ["N", 0.4994, 0.8325, 0.0142], ["N", 0.498, 0.3339, 0.0111], ["N", 0.666, 0.6675, 0.0127], ["N", 0.8328, 0.0035, 0.0131], ["N", 0.6642, 0.1673, 0.0126], ["N", 0.8322, 0.5025, 0.0127], ["N", 0.995, 0.8331, 0.014], ["N", 0.0025, 0.3361, 0.0137], ["Ga", 0.1677, 0.6665, 0.053], ["Ga", 0.3329, 0.0007, 0.0533], ["Ga", 0.1681, 0.1673, 0.0525], ["Ga", 0.3343, 0.501, 0.0523], ["Ga", 0.4995, 0.8325, 0.0532], ["Ga", 0.4996, 0.3333, 0.0518], ["Ga", 0.6665, 0.6663, 0.0525], ["Ga", 0.833, 0.0006, 0.0529], ["Ga", 0.6666, 0.1672, 0.0526], ["Ga", 0.8331, 0.5005, 0.0524], ["Ga", 0.9987, 0.8328, 0.0532], ["Ga", 0.0007, 0.3338, 0.0529], ["N", 0.0, 0.5, 0.0658], ["N", 0.1667, 0.8333, 0.0658], ["N", 0.0, 0.0, 0.0658], ["N", 0.1667, 0.3333, 0.0658], ["N", 0.3333, 0.6667, 0.0658], ["N", 0.3333, 0.1667, 0.0658], ["N", 0.5, 0.5, 0.0658], ["N", 0.6667, 0.8333, 0.0658], ["N", 0.5, 0.0, 0.0658], ["N", 0.6667, 0.3333, 0.0658], ["N", 0.8333, 0.6667, 0.0658], ["N", 0.8333, 0.1667, 0.0658], ["Ga", 0.0, 0.5, 0.1056], ["Ga", 0.1667, 0.8333, 0.1056], ["Ga", 0.0, 0.0, 0.1056], ["Ga", 0.1667, 0.3333, 0.1056], ["Ga", 0.3333, 0.6667, 0.1056], ["Ga", 0.3333, 0.1667, 0.1056], ["Ga", 0.5, 0.5, 0.1056], ["Ga", 0.6667, 0.8333, 0.1056], ["Ga", 0.5, 0.0, 0.1056], ["Ga", 0.6667, 0.3333, 0.1056], ["Ga", 0.8333, 0.6667, 0.1056], ["Ga", 0.8333, 0.1667, 0.1056], ["N", 0.1667, 0.6667, 0.1186], ["N", 0.3333, 1.0, 0.1186], ["N", 0.1667, 0.1667, 0.1186], ["N", 0.3333, 0.5, 0.1186], ["N", 0.5, 0.8333, 0.1186], ["N", 0.5, 0.3333, 0.1186], ["N", 0.6667, 0.6667, 0.1186], ["N", 0.8333, 1.0, 0.1186], ["N", 0.6667, 0.1667, 0.1186], ["N", 0.8333, 0.5, 0.1186], ["N", 0.0, 0.8333, 0.1186], ["N", 1.0, 0.3333, 0.1186], ["Ga", 0.1667, 0.6667, 0.1584], ["Ga", 0.3333, 1.0, 0.1584], ["Ga", 0.1667, 0.1667, 0.1584], ["Ga", 0.3333, 0.5, 0.1584], ["Ga", 0.5, 0.8333, 0.1584], ["Ga", 0.5, 0.3333, 0.1584], ["Ga", 0.6667, 0.6667, 0.1584], ["Ga", 0.8333, 1.0, 0.1584], ["Ga", 0.6667, 0.1667, 0.1584], ["Ga", 0.8333, 0.5, 0.1584], ["Ga", 0.0, 0.8333, 0.1584], ["Ga", 1.0, 0.3333, 0.1584], ["N", 0.0, 0.5, 0.1714], ["N", 0.1667, 0.8333, 0.1714], ["N", 0.0, 0.0, 0.1714], ["N", 0.1667, 0.3333, 0.1714], ["N", 0.3333, 0.6667, 0.1714], ["N", 0.3333, 0.1667, 0.1714], ["N", 0.5, 0.5, 0.1714], ["N", 0.6667, 0.8333, 0.1714], ["N", 0.5, 0.0, 0.1714], ["N", 0.6667, 0.3333, 0.1714], ["N", 0.8333, 0.6667, 0.1714], ["N", 0.8333, 0.1667, 0.1714], ["Ga", 0.0, 0.5, 0.2112], ["Ga", 0.1667, 0.8333, 0.2112], ["Ga", 0.0, 0.0, 0.2112], ["Ga", 0.1667, 0.3333, 0.2112], ["Ga", 0.3333, 0.6667, 0.2112], ["Ga", 0.3333, 0.1667, 0.2112], ["Ga", 0.5, 0.5, 0.2112], ["Ga", 0.6667, 0.8333, 0.2112], ["Ga", 0.5, 0.0, 0.2112], ["Ga", 0.6667, 0.3333, 0.2112], ["Ga", 0.8333, 0.6667, 0.2112], ["Ga", 0.8333, 0.1667, 0.2112], ["N", 0.1667, 0.6667, 0.2242], ["N", 0.3333, 1.0, 0.2242], ["N", 0.1667, 0.1667, 0.2242], ["N", 0.3333, 0.5, 0.2242], ["N", 0.5, 0.8333, 0.2242], ["N", 0.5, 0.3333, 0.2242], ["N", 0.6667, 0.6667, 0.2242], ["N", 0.8333, 1.0, 0.2242], ["N", 0.6667, 0.1667, 0.2242], ["N", 0.8333, 0.5, 0.2242], ["N", 0.0, 0.8333, 0.2242], ["N", 1.0, 0.3333, 0.2242], ["H", 0.3333, 1.0, 0.245], ["H", 0.1667, 0.1667, 0.245], ["H", 0.3333, 0.5, 0.245], ["H", 0.5, 0.8333, 0.245], ["H", 0.6667, 0.6667, 0.245], ["H", 0.6667, 0.1667, 0.245], ["H", 0.8333, 0.5, 0.245], ["H", 0.0, 0.8333, 0.245], ["H", 1.0, 0.3333, 0.245], ["O", 0.5177, 0.5003, 0.6076], ["O", 0.1129, 0.1587, 0.746], ["Ba", 0.9768, 0.2151, 0.7028], ["Ba", 0.6345, 0.147, 0.6541], ["O", 0.1028, 0.6601, 0.8608], ["Ba", 0.8277, 0.3653, 0.8633], ["O", 0.6483, 0.8378, 0.9636], ["O", 0.5548, 0.1737, 0.8808], ["O", 0.1203, 0.078, 0.7987], ["O", 0.8398, 0.1721, 0.6087], ["O", 0.9938, 0.4849, 0.8151], ["Ti", 0.0833, 0.8185, 0.7118], ["O", 0.8264, 0.6993, 0.9616], ["O", 0.1513, 0.3581, 0.6085], ["O", 0.4013, 0.8505, 0.7388], ["O", 0.5074, 0.5191, 0.9595], ["O", 0.3478, 0.7203, 0.6075], ["O", 0.6402, 0.3014, 0.6059], ["O", 0.646, 0.0113, 0.9237], ["Ti", 0.8811, 0.3272, 0.7951], ["O", 0.9861, 0.9199, 0.8508], ["O", 0.4458, 0.9444, 0.9665], ["O", 0.3457, 0.665, 0.9606], ["O", 0.2987, 0.4437, 0.9127], ["O", 0.3103, 0.0203, 0.7206], ["Ba", 0.5142, 0.6854, 0.6435], ["O", 0.3637, 0.896, 0.918], ["Ba", 0.7655, 0.8117, 0.7037], ["Ba", 0.5094, 0.3173, 0.923], ["Ti", 0.8501, 0.36, 0.9487], ["O", 0.773, 0.0992, 0.8745], ["O", 0.8705, 0.8922, 0.7935], ["O", 0.8716, 0.3475, 0.9135], ["Ba", 0.1808, 0.0822, 0.6489], ["Ti", 0.9907, 0.0848, 0.7752], ["O", 0.9681, 0.4676, 0.6066], ["O", 0.6692, 0.6983, 0.7535], ["O", 0.2454, 0.6065, 0.6545], ["Ti", 0.4201, 0.8648, 0.6986], ["Ti", 0.6753, 0.6888, 0.9346], ["O", 0.1994, 0.8935, 0.825], ["O", 0.1333, 0.8268, 0.9652], ["Ti", 0.4178, 0.6524, 0.8063], ["Ti", 0.1113, 0.5692, 0.6781], ["O", 0.0676, 0.9661, 0.6995], ["Ba", 0.3779, 0.5248, 0.7259], ["Ba", 0.495, 0.9968, 0.8192], ["O", 0.9821, 0.9909, 0.6089], ["O", 0.9104, 0.6818, 0.7107], ["Ba", 0.2228, 0.9263, 0.8768], ["Ti", 0.8418, 0.0038, 0.6261], ["Ba", 0.9355, 0.1364, 0.922], ["Ti", 0.2934, 0.9512, 0.9463], ["Ti", 0.5212, 0.8561, 0.942], ["Ti", 0.7137, 0.847, 0.773], ["Ti", 0.5163, 0.345, 0.6208], ["Ti", 0.3014, 0.9247, 0.752], ["Ba", 0.3252, 0.631, 0.8777], ["O", 0.3912, 0.9, 0.6558], ["Ti", 0.6011, 0.0407, 0.8882], ["O", 0.9965, 0.508, 0.9637], ["Ba", 0.7237, 0.8214, 0.8655], ["O", 0.9687, 0.2204, 0.7889], ["O", 0.8511, 0.2067, 0.9636], ["O", 0.7285, 0.2356, 0.8153], ["O", 0.0623, 0.6884, 0.649], ["O", 0.1971, 0.7536, 0.6963], ["O", 0.9991, 0.0049, 0.9639], ["O", 0.4026, 0.2897, 0.7385], ["O", 0.3503, 0.13, 0.9606], ["O", 0.8295, 0.3689, 0.7639], ["O", 0.5822, 0.5551, 0.6914], ["Ba", 0.8571, 0.6137, 0.7629], ["O", 0.1448, 0.9531, 0.9227], ["O", 0.4755, 0.6146, 0.8373], ["O", 0.7697, 0.915, 0.6568], ["O", 0.6809, 0.8798, 0.6063], ["O", 0.4766, 0.7455, 0.6943], ["O", 0.2301, 0.2501, 0.6939], ["O", 0.2824, 0.6998, 0.8148], ["O", 0.398, 0.0589, 0.7763], ["O", 0.3527, 0.2024, 0.607], ["O", 0.2091, 0.8679, 0.6088], ["O", 0.4722, 0.2874, 0.6564], ["Ti", 0.9845, 0.8638, 0.9444], ["O", 0.9587, 0.7082, 0.8113], ["Ti", 0.035, 0.9008, 0.818], ["Ti", 0.9057, 0.5605, 0.6309], ["O", 0.6647, 0.5746, 0.9098], ["O", 0.6834, 0.3454, 0.9611], ["O", 0.9546, 0.4119, 0.6572], ["O", 0.8465, 0.8483, 0.9197], ["O", 0.5818, 0.0287, 0.6985], ["Ti", 0.3317, 0.4982, 0.9464], ["Ba", 0.6028, 0.1921, 0.7379], ["Ba", 0.3568, 0.2856, 0.789], ["O", 0.5691, 0.8294, 0.7949], ["O", 0.684, 0.3364, 0.6965], ["O", 0.7292, 0.4937, 0.6473], ["O", 0.8181, 0.9985, 0.7509], ["O", 0.4978, 0.8892, 0.8667], ["O", 0.9803, 0.1767, 0.6493], ["Ti", 0.9995, 0.323, 0.6281], ["O", 0.3672, 0.5182, 0.7818], ["Ti", 0.1071, 0.6788, 0.8251], ["O", 0.1263, 0.4703, 0.7048], ["Ti", 0.6207, 0.4289, 0.6782], ["Ti", 0.2584, 0.7728, 0.6332], ["Ti", 0.2455, 0.1589, 0.7214], ["O", 0.5331, 0.7237, 0.9184], ["O", 0.1922, 0.3482, 0.9633], ["O", 0.8789, 0.6592, 0.6057], ["O", 0.1075, 0.8151, 0.7507]]}, "structure_after_r2scan": {"lattice_angstrom": [[9.567, 5.524, 0.0], [-9.567, 5.524, 0.0], [0.0, 0.0, 49.181]], "sites_fractional": [["Ga", 0.9976, 0.4969, 0.5697], ["Ga", 0.1689, 0.8337, 0.5731], ["Ga", 0.0005, 0.9983, 0.5718], ["Ga", 0.1675, 0.3352, 0.5717], ["Ga", 0.3319, 0.6679, 0.5714], ["Ga", 0.336, 0.1704, 0.5705], ["Ga", 0.5041, 0.5014, 0.5708], ["Ga", 0.6706, 0.8384, 0.5704], ["Ga", 0.4994, 0.9981, 0.564], ["Ga", 0.6678, 0.331, 0.5691], ["Ga", 0.8383, 0.6659, 0.571], ["Ga", 0.8366, 0.167, 0.5705], ["N", 0.1651, 0.6665, 0.558], ["N", 0.3338, 0.0018, 0.5575], ["N", 0.1671, 0.1672, 0.5586], ["N", 0.3361, 0.5022, 0.5586], ["N", 0.5005, 0.8318, 0.5568], ["N", 0.5024, 0.3349, 0.5566], ["N", 0.6714, 0.6702, 0.5585], ["N", 0.8377, 0.0027, 0.5571], ["N", 0.6692, 0.1641, 0.557], ["N", 0.8321, 0.4972, 0.5565], ["N", 0.0048, 0.835, 0.5582], ["N", 0.0008, 0.3322, 0.5569], ["Ga", 0.1663, 0.6669, 0.5183], ["Ga", 0.3312, 0.0001, 0.5173], ["Ga", 0.166, 0.1667, 0.5185], ["Ga", 0.3335, 0.5, 0.5184], ["Ga", 0.5001, 0.8313, 0.517], ["Ga", 0.5001, 0.3338, 0.5175], ["Ga", 0.6677, 0.6669, 0.5183], ["Ga", 0.8346, 0.0006, 0.5178], ["Ga", 0.6688, 0.1678, 0.5169], ["Ga", 0.8335, 0.5002, 0.5175], ["Ga", 0.0009, 0.8338, 0.5185], ["Ga", 0.0005, 0.3333, 0.5177], ["N", 0.0, 0.5, 0.5047], ["N", 0.1667, 0.8333, 0.5047], ["N", 0.0, 0.0, 0.5047], ["N", 0.1667, 0.3333, 0.5047], ["N", 0.3333, 0.6667, 0.5047], ["N", 0.3333, 0.1667, 0.5047], ["N", 0.5, 0.5, 0.5047], ["N", 0.6667, 0.8333, 0.5047], ["N", 0.5, 0.0, 0.5047], ["N", 0.6667, 0.3333, 0.5047], ["N", 0.8333, 0.6667, 0.5047], ["N", 0.8333, 0.1667, 0.5047], ["Ga", 0.0, 0.5, 0.4649], ["Ga", 0.1667, 0.8333, 0.4649], ["Ga", 0.0, 0.0, 0.4649], ["Ga", 0.1667, 0.3333, 0.4649], ["Ga", 0.3333, 0.6667, 0.4649], ["Ga", 0.3333, 0.1667, 0.4649], ["Ga", 0.5, 0.5, 0.4649], ["Ga", 0.6667, 0.8333, 0.4649], ["Ga", 0.5, 0.0, 0.4649], ["Ga", 0.6667, 0.3333, 0.4649], ["Ga", 0.8333, 0.6667, 0.4649], ["Ga", 0.8333, 0.1667, 0.4649], ["N", 0.1667, 0.6667, 0.4519], ["N", 0.3333, 1.0, 0.4519], ["N", 0.1667, 0.1667, 0.4519], ["N", 0.3333, 0.5, 0.4519], ["N", 0.5, 0.8333, 0.4519], ["N", 0.5, 0.3333, 0.4519], ["N", 0.6667, 0.6667, 0.4519], ["N", 0.8333, 1.0, 0.4519], ["N", 0.6667, 0.1667, 0.4519], ["N", 0.8333, 0.5, 0.4519], ["N", 0.0, 0.8333, 0.4519], ["N", 1.0, 0.3333, 0.4519], ["Ga", 0.1667, 0.6667, 0.4121], ["Ga", 0.3333, 1.0, 0.4121], ["Ga", 0.1667, 0.1667, 0.4121], ["Ga", 0.3333, 0.5, 0.4121], ["Ga", 0.5, 0.8333, 0.4121], ["Ga", 0.5, 0.3333, 0.4121], ["Ga", 0.6667, 0.6667, 0.4121], ["Ga", 0.8333, 1.0, 0.4121], ["Ga", 0.6667, 0.1667, 0.4121], ["Ga", 0.8333, 0.5, 0.4121], ["Ga", 0.0, 0.8333, 0.4121], ["Ga", 1.0, 0.3333, 0.4121], ["N", 0.0, 0.5, 0.3991], ["N", 0.1667, 0.8333, 0.3991], ["N", 0.0, 0.0, 0.3991], ["N", 0.1667, 0.3333, 0.3991], ["N", 0.3333, 0.6667, 0.3991], ["N", 0.3333, 0.1667, 0.3991], ["N", 0.5, 0.5, 0.3991], ["N", 0.6667, 0.8333, 0.3991], ["N", 0.5, 0.0, 0.3991], ["N", 0.6667, 0.3333, 0.3991], ["N", 0.8333, 0.6667, 0.3991], ["N", 0.8333, 0.1667, 0.3991], ["Ga", 0.0, 0.5, 0.3593], ["Ga", 0.1667, 0.8333, 0.3593], ["Ga", 0.0, 0.0, 0.3593], ["Ga", 0.1667, 0.3333, 0.3593], ["Ga", 0.3333, 0.6667, 0.3593], ["Ga", 0.3333, 0.1667, 0.3593], ["Ga", 0.5, 0.5, 0.3593], ["Ga", 0.6667, 0.8333, 0.3593], ["Ga", 0.5, 0.0, 0.3593], ["Ga", 0.6667, 0.3333, 0.3593], ["Ga", 0.8333, 0.6667, 0.3593], ["Ga", 0.8333, 0.1667, 0.3593], ["N", 0.1667, 0.6667, 0.3462], ["N", 0.3333, 1.0, 0.3462], ["N", 0.1667, 0.1667, 0.3462], ["N", 0.3333, 0.5, 0.3462], ["N", 0.5, 0.8333, 0.3462], ["N", 0.5, 0.3333, 0.3462], ["N", 0.6667, 0.6667, 0.3462], ["N", 0.8333, 1.0, 0.3462], ["N", 0.6667, 0.1667, 0.3462], ["N", 0.8333, 0.5, 0.3462], ["N", 0.0, 0.8333, 0.3462], ["N", 1.0, 0.3333, 0.3462], ["H", 0.3333, 1.0, 0.3255], ["H", 0.1667, 0.1667, 0.3255], ["H", 0.3333, 0.5, 0.3255], ["H", 0.5, 0.8333, 0.3255], ["H", 0.6667, 0.6667, 0.3255], ["H", 0.6667, 0.1667, 0.3255], ["H", 0.8333, 0.5, 0.3255], ["H", 0.0, 0.8333, 0.3255], ["H", 1.0, 0.3333, 0.3255], ["Ga", 0.0005, 0.5009, 0.9996], ["Ga", 0.1601, 0.8293, 0.0028], ["Ga", 0.9984, 0.0009, 0.0011], ["Ga", 0.167, 0.3334, 0.0005], ["Ga", 0.3328, 0.6668, 0.9991], ["Ga", 0.3314, 0.16, 0.9975], ["Ga", 0.5007, 0.501, 0.9994], ["Ga", 0.6637, 0.8333, 0.0005], ["Ga", 0.4929, 0.9941, 0.0018], ["Ga", 0.6648, 0.3326, 0.9983], ["Ga", 0.8301, 0.6661, 0.9995], ["Ga", 0.8327, 0.1688, 0.0003], ["N", 0.1668, 0.6651, 0.0131], ["N", 0.3279, 0.9977, 0.0141], ["N", 0.1686, 0.1658, 0.0123], ["N", 0.3352, 0.5015, 0.013], ["N", 0.4975, 0.8299, 0.0141], ["N", 0.4968, 0.3308, 0.0111], ["N", 0.6649, 0.6663, 0.0129], ["N", 0.8313, 0.0012, 0.0128], ["N", 0.6619, 0.1647, 0.0125], ["N", 0.831, 0.5, 0.0125], ["N", 0.9939, 0.8319, 0.0139], ["N", 0.001, 0.3342, 0.0134], ["Ga", 0.1671, 0.6659, 0.0528], ["Ga", 0.3328, 0.0005, 0.0532], ["Ga", 0.1679, 0.1668, 0.0523], ["Ga", 0.3341, 0.5008, 0.0525], ["Ga", 0.4993, 0.8323, 0.0531], ["Ga", 0.4994, 0.3327, 0.0517], ["Ga", 0.6665, 0.6665, 0.0525], ["Ga", 0.8328, 0.0002, 0.0527], ["Ga", 0.6661, 0.1668, 0.0524], ["Ga", 0.8329, 0.5001, 0.0522], ["Ga", 0.9985, 0.8328, 0.0532], ["Ga", 0.0005, 0.3338, 0.0527], ["N", 0.0, 0.5, 0.0658], ["N", 0.1667, 0.8333, 0.0658], ["N", 0.0, 0.0, 0.0658], ["N", 0.1667, 0.3333, 0.0658], ["N", 0.3333, 0.6667, 0.0658], ["N", 0.3333, 0.1667, 0.0658], ["N", 0.5, 0.5, 0.0658], ["N", 0.6667, 0.8333, 0.0658], ["N", 0.5, 0.0, 0.0658], ["N", 0.6667, 0.3333, 0.0658], ["N", 0.8333, 0.6667, 0.0658], ["N", 0.8333, 0.1667, 0.0658], ["Ga", 0.0, 0.5, 0.1056], ["Ga", 0.1667, 0.8333, 0.1056], ["Ga", 0.0, 0.0, 0.1056], ["Ga", 0.1667, 0.3333, 0.1056], ["Ga", 0.3333, 0.6667, 0.1056], ["Ga", 0.3333, 0.1667, 0.1056], ["Ga", 0.5, 0.5, 0.1056], ["Ga", 0.6667, 0.8333, 0.1056], ["Ga", 0.5, 0.0, 0.1056], ["Ga", 0.6667, 0.3333, 0.1056], ["Ga", 0.8333, 0.6667, 0.1056], ["Ga", 0.8333, 0.1667, 0.1056], ["N", 0.1667, 0.6667, 0.1186], ["N", 0.3333, 1.0, 0.1186], ["N", 0.1667, 0.1667, 0.1186], ["N", 0.3333, 0.5, 0.1186], ["N", 0.5, 0.8333, 0.1186], ["N", 0.5, 0.3333, 0.1186], ["N", 0.6667, 0.6667, 0.1186], ["N", 0.8333, 1.0, 0.1186], ["N", 0.6667, 0.1667, 0.1186], ["N", 0.8333, 0.5, 0.1186], ["N", 0.0, 0.8333, 0.1186], ["N", 1.0, 0.3333, 0.1186], ["Ga", 0.1667, 0.6667, 0.1584], ["Ga", 0.3333, 1.0, 0.1584], ["Ga", 0.1667, 0.1667, 0.1584], ["Ga", 0.3333, 0.5, 0.1584], ["Ga", 0.5, 0.8333, 0.1584], ["Ga", 0.5, 0.3333, 0.1584], ["Ga", 0.6667, 0.6667, 0.1584], ["Ga", 0.8333, 1.0, 0.1584], ["Ga", 0.6667, 0.1667, 0.1584], ["Ga", 0.8333, 0.5, 0.1584], ["Ga", 0.0, 0.8333, 0.1584], ["Ga", 1.0, 0.3333, 0.1584], ["N", 0.0, 0.5, 0.1714], ["N", 0.1667, 0.8333, 0.1714], ["N", 0.0, 0.0, 0.1714], ["N", 0.1667, 0.3333, 0.1714], ["N", 0.3333, 0.6667, 0.1714], ["N", 0.3333, 0.1667, 0.1714], ["N", 0.5, 0.5, 0.1714], ["N", 0.6667, 0.8333, 0.1714], ["N", 0.5, 0.0, 0.1714], ["N", 0.6667, 0.3333, 0.1714], ["N", 0.8333, 0.6667, 0.1714], ["N", 0.8333, 0.1667, 0.1714], ["Ga", 0.0, 0.5, 0.2112], ["Ga", 0.1667, 0.8333, 0.2112], ["Ga", 0.0, 0.0, 0.2112], ["Ga", 0.1667, 0.3333, 0.2112], ["Ga", 0.3333, 0.6667, 0.2112], ["Ga", 0.3333, 0.1667, 0.2112], ["Ga", 0.5, 0.5, 0.2112], ["Ga", 0.6667, 0.8333, 0.2112], ["Ga", 0.5, 0.0, 0.2112], ["Ga", 0.6667, 0.3333, 0.2112], ["Ga", 0.8333, 0.6667, 0.2112], ["Ga", 0.8333, 0.1667, 0.2112], ["N", 0.1667, 0.6667, 0.2242], ["N", 0.3333, 1.0, 0.2242], ["N", 0.1667, 0.1667, 0.2242], ["N", 0.3333, 0.5, 0.2242], ["N", 0.5, 0.8333, 0.2242], ["N", 0.5, 0.3333, 0.2242], ["N", 0.6667, 0.6667, 0.2242], ["N", 0.8333, 1.0, 0.2242], ["N", 0.6667, 0.1667, 0.2242], ["N", 0.8333, 0.5, 0.2242], ["N", 0.0, 0.8333, 0.2242], ["N", 1.0, 0.3333, 0.2242], ["H", 0.3333, 1.0, 0.245], ["H", 0.1667, 0.1667, 0.245], ["H", 0.3333, 0.5, 0.245], ["H", 0.5, 0.8333, 0.245], ["H", 0.6667, 0.6667, 0.245], ["H", 0.6667, 0.1667, 0.245], ["H", 0.8333, 0.5, 0.245], ["H", 0.0, 0.8333, 0.245], ["H", 1.0, 0.3333, 0.245], ["O", 0.5202, 0.4898, 0.6081], ["O", 0.0973, 0.1074, 0.7479], ["Ba", 0.9649, 0.1899, 0.7066], ["Ba", 0.633, 0.1261, 0.6561], ["O", 0.0666, 0.5741, 0.8588], ["Ba", 0.8021, 0.308, 0.8603], ["O", 0.6425, 0.8303, 0.9633], ["O", 0.5389, 0.1481, 0.8812], ["O", 0.0966, 0.998, 0.7988], ["O", 0.841, 0.167, 0.609], ["O", 0.9744, 0.4051, 0.8133], ["Ti", 0.0724, 0.7874, 0.7086], ["O", 0.8229, 0.6922, 0.9619], ["O", 0.1497, 0.3434, 0.6086], ["O", 0.385, 0.8067, 0.7383], ["O", 0.5083, 0.5132, 0.9605], ["O", 0.3454, 0.7031, 0.6076], ["O", 0.6458, 0.2957, 0.606], ["O", 0.6267, 0.9896, 0.9227], ["Ti", 0.8626, 0.2542, 0.7919], ["O", 0.9522, 0.8241, 0.8488], ["O", 0.4369, 0.9351, 0.9667], ["O", 0.3406, 0.6549, 0.961], ["O", 0.3096, 0.4202, 0.9132], ["O", 0.2979, 0.9831, 0.7203], ["Ba", 0.5085, 0.6703, 0.6432], ["O", 0.3541, 0.876, 0.9188], ["Ba", 0.7564, 0.7818, 0.7022], ["Ba", 0.5003, 0.3046, 0.9212], ["Ti", 0.8431, 0.3501, 0.9476], ["O", 0.7221, 0.0398, 0.8715], ["O", 0.8498, 0.8118, 0.7915], ["O", 0.8577, 0.3259, 0.9124], ["Ba", 0.1785, 0.081, 0.649], ["Ti", 0.9693, 0.0104, 0.7757], ["O", 0.9739, 0.464, 0.6066], ["O", 0.6546, 0.6334, 0.75], ["O", 0.2286, 0.5754, 0.6528], ["Ti", 0.414, 0.8325, 0.6985], ["Ti", 0.6669, 0.6768, 0.9357], ["O", 0.1746, 0.8118, 0.8247], ["O", 0.1284, 0.8212, 0.9655], ["Ti", 0.4099, 0.5905, 0.8075], ["Ti", 0.0997, 0.5433, 0.6777], ["O", 0.0599, 0.9396, 0.6983], ["Ba", 0.3739, 0.4865, 0.727], ["Ba", 0.4726, 0.9293, 0.817], ["O", 0.9806, 0.9858, 0.6093], ["O", 0.903, 0.645, 0.705], ["Ba", 0.1743, 0.8353, 0.8775], ["Ti", 0.8392, 0.9984, 0.6267], ["Ba", 0.8962, 0.1018, 0.9218], ["Ti", 0.2852, 0.9437, 0.9457], ["Ti", 0.5035, 0.8389, 0.9422], ["Ti", 0.6967, 0.7757, 0.7713], ["Ti", 0.5219, 0.3355, 0.6218], ["Ti", 0.2798, 0.8771, 0.7504], ["Ba", 0.3097, 0.5802, 0.8757], ["O", 0.3919, 0.8701, 0.656], ["Ti", 0.5567, 0.9971, 0.8877], ["O", 0.9911, 0.4983, 0.9626], ["Ba", 0.7129, 0.7723, 0.8673], ["O", 0.9366, 0.1323, 0.7925], ["O", 0.8424, 0.1982, 0.9635], ["O", 0.6957, 0.1784, 0.8078], ["O", 0.0585, 0.6752, 0.649], ["O", 0.1936, 0.7271, 0.6953], ["O", 0.9946, 0.9976, 0.9633], ["O", 0.3863, 0.2439, 0.7405], ["O", 0.3435, 0.1224, 0.9604], ["O", 0.8431, 0.3008, 0.758], ["O", 0.5691, 0.5248, 0.6913], ["Ba", 0.8477, 0.5448, 0.7557], ["O", 0.1375, 0.9355, 0.9217], ["O", 0.4754, 0.5701, 0.8395], ["O", 0.7642, 0.9133, 0.6576], ["O", 0.6793, 0.8742, 0.6067], ["O", 0.4729, 0.7151, 0.6942], ["O", 0.2196, 0.2263, 0.6968], ["O", 0.267, 0.6241, 0.8164], ["O", 0.3699, 0.0017, 0.7765], ["O", 0.357, 0.1945, 0.6074], ["O", 0.2126, 0.8568, 0.6092], ["O", 0.474, 0.2663, 0.657], ["Ti", 0.9788, 0.8542, 0.9443], ["O", 0.9435, 0.6278, 0.8059], ["Ti", 0.0102, 0.8158, 0.8159], ["Ti", 0.902, 0.5474, 0.6312], ["O", 0.6578, 0.5661, 0.9099], ["O", 0.6782, 0.3382, 0.9606], ["O", 0.9389, 0.3978, 0.6566], ["O", 0.8387, 0.8347, 0.9196], ["O", 0.5742, 0.9991, 0.6997], ["Ti", 0.3357, 0.4907, 0.9461], ["Ba", 0.5843, 0.1498, 0.7401], ["Ba", 0.33, 0.2148, 0.791], ["O", 0.5517, 0.7618, 0.793], ["O", 0.6751, 0.314, 0.6999], ["O", 0.7248, 0.4781, 0.6479], ["O", 0.8018, 0.9314, 0.7504], ["O", 0.4326, 0.8465, 0.867], ["O", 0.9788, 0.1712, 0.6501], ["Ti", 0.0005, 0.3163, 0.6286], ["O", 0.3607, 0.4536, 0.7839], ["Ti", 0.0859, 0.5997, 0.8232], ["O", 0.115, 0.4438, 0.7041], ["Ti", 0.6196, 0.4071, 0.6792], ["Ti", 0.2531, 0.7523, 0.6333], ["Ti", 0.2309, 0.1206, 0.7223], ["O", 0.5176, 0.702, 0.9197], ["O", 0.1965, 0.3466, 0.9638], ["O", 0.8732, 0.6484, 0.6064], ["O", 0.0847, 0.7708, 0.7473]]}, "definitions": "The barrier for holes is the channel's valence edge less the insulator's, and that for electrons is the insulator's conduction edge less the channel's. By our own rule, the glass's valence edge passes over one filled level for every 20 anions, which in oxides usually puts it 0.2 to 0.7 eV under the highest, and with nitrogen can put it further. Its conduction edge passes over up to as many empty levels that are spread over fewer than ten atoms.", "run_times": ["r²SCAN and HSE06 on the channel's crystal (4 atoms): 11 s on 16 vCPUs (Intel Xeon).", "melt, quench and vibrations of the glass with PET-MAD, 6 runs (99 atoms): 2,505 to 2,643 s each on 4 vCPUs (AMD EPYC).", "r²SCAN relaxation of the glass in the DFT code, 6 runs (99 atoms): 275 to 1,051 s each on 16 vCPUs (Intel Xeon).", "levels of the glass in the DFT code, once with HSE06 and twice with dielectric-dependent PBE0, 6 runs (99 atoms): 404 to 877 s each on 16 vCPUs (Intel Xeon).", "melt and quench of the insulator on the channel with PET-MAD, 10 runs (281 atoms): 1,150 to 4,694 s each on 16 vCPUs (AMD EPYC).", "r²SCAN relaxation of the stack in the DFT code, 10 runs (371 atoms): 563 to 2,045 s each on 16 vCPUs (Intel Xeon)."]}